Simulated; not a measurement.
{"formula": "Ta2VC2", "space_group": "R-3m", "property": "relaxed structure and formation energy", "method": {"name": "r²SCAN", "program": "dft", "known_error": "On alloys and other crystals with few anions or none in our tests, it missed measured formation enthalpies by 0.05 eV per atom and volumes by 1.5% on average. Its competing phases and elements may have used any of our builds. Put on one zero, their energies agreed within 0.13 meV per atom in nine of ten, but about one magnetic run in fifty ended in another state."}, "notes": ["A learned potential took the relaxation's first steps, and DFT finished it. No distortion of lower symmetry was looked for, except any that an order of spins or orbitals brings, so the crystal may be unstable against one.", "The values with spin–orbit coupling rest on a further run, with no atom moved. All the others leave it out.", "The hull is built from a list of measured and predicted phases of these elements, in the same method. Most of those were relaxed by a learned potential and then loosely by DFT, which in a few left the potential's cell as it was.", "In our tests the cohesive energies of 22 transition metals missed by 0.4 eV per atom on average, and a compound carries its elements' errors in proportion.", "The states at the Fermi level are averaged over about 0.1 eV.", "The formation energy is relative to bcc Ta, bcc V and graphite.", "Our list of phases has no other structure of this formula, so none was compared.", "The relaxed crystal is itself among the listed phases, one from the Materials Project."], "values": {"formation_energy_eV_per_atom": -0.623, "energy_above_hull_meV_per_atom": 66, "cohesive_energy_eV_per_atom": 7.79, "band_gap_eV": 0.0, "states_at_fermi_level_per_eV_per_atom": 0.32, "unenhanced_sommerfeld_coefficient_mJ_per_K2_per_mol_of_atoms": 0.75, "density_g_per_cm3": 12.21, "volume_Å3_per_atom": 11.88, "magnetic_order": "none", "formation_energy_with_spin_orbit_eV_per_atom": -0.627, "band_gap_with_spin_orbit_eV": 0.0, "states_at_fermi_level_with_spin_orbit_per_eV_per_atom": 0.33, "dimensions_of_bonding": 3, "is_polar": false, "nearest_neighbours_Å": {"Ta–C": 2.14, "V–C": 2.14}, "neighbours": {"Ta": "3 C at 2.14 Å, 3 V at 2.97 Å and 9 Ta (3 at 3.03 and 6 at 3.08 Å)", "V": "6 C at 2.14 Å, 6 Ta at 2.97 Å and 6 V at 3.08 Å [VC₆ octahedron]", "C": "3 Ta at 2.14 Å and 3 V at 2.14 Å"}, "lowest_mixture_of_other_formulas": [{"formula": "Ta2C", "space_group": "P-3m1", "share_of_atoms": 0.4, "formation_energy_eV_per_atom": -0.698, "structure_is_from": "the Materials Project"}, {"formula": "V6C5", "space_group": "P3_112", "share_of_atoms": 0.367, "formation_energy_eV_per_atom": -0.662, "structure_is_from": "the Materials Project"}, {"formula": "Ta4C3", "space_group": "R-3m", "share_of_atoms": 0.233, "formation_energy_eV_per_atom": -0.715, "structure_is_from": "our own calculations"}], "energy_above_that_mixture_meV_per_atom": 66}, "structure": {"cell": {"a": 3.084, "c": 21.634}, "sites": [["Ta", "6c", 0, 0, 0.2234], ["V", "3a", 0, 0, 0], ["C", "6c", 0, 0, 0.3885]], "relaxed_in": "r²SCAN", "before_relaxation": {"source": "a calculated one from the Materials Project", "space_group": "R-3m", "cell": {"a": 3.102, "c": 21.686}, "sites": [["Ta", "6c", 0, 0, 0.2235], ["V", "3a", 0, 0, 0], ["C", "6c", 0, 0, 0.3885]]}}, "notes_on_the_results": {"notes": ["Through its 3 C, Ta shares edges with 3 V, and corners with 6 Ta (Ta–C–Ta 92°) and 3 V. Through its 6 C, V shares edges with 6 Ta and 6 V, and corners with 6 Ta.", "No lower state came from starting with parallel or opposed spins."]}, "run_times": {"relaxation_and_ground_state": ["The learned potential PET-OMat, first guess at the structure, which DFT may not use (5 atoms): 7 s on 4 vCPUs (Intel Xeon).", "r²SCAN single point, 11 runs: from 2 s (5 atoms, 722 k-points, light settings) to 18 s (10 atoms, 392 k-points, spin-polarised, light settings) on 4 vCPUs, summing to 91 s.", "r²SCAN relaxation (5 atoms, 722 k-points, 5 steps): 14 s on 4 vCPUs (Intel Xeon Platinum 8488C).", "r²SCAN single point with band energies (5 atoms, 784 k-points, bands at 373 k-points): 12 s on 4 vCPUs (Intel Xeon Platinum 8488C).", "r²SCAN single point with density of states (5 atoms, 432 k-points, 3,456-point k-mesh for the density of states): 8 s on 4 vCPUs (Intel Xeon 6975P-C).", "r²SCAN+SOC single point with density of states (5 atoms, 432 k-points, 3,456-point k-mesh for the density of states): 19 s on 4 vCPUs (Intel Xeon 6975P-C).", "Together these used 10 vCPU-minutes."]}}